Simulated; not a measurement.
{"formula": "CeCr2Si2C", "space_group": "P4/mmm", "property": "plasma frequency and Fermi velocity", "method": {"name": "r²SCAN", "program": "The DFT code and BoltzTraP2 26.3.1", "known_error": "In our tests on 28 metals, its plasma frequencies missed the measured ones by 13% in the median and were mostly too high, most of all in the magnets Fe and FeSn, at 1.7 and 2.6 times the measured."}, "notes": ["BoltzTraP2 interpolated the bands from 224 irreducible k-points. The sums over the Fermi surface are at 300 K, without spin–orbit coupling. The plasma frequency is Drude's, unscreened. All electrons are taken to have one mean free path λ, which isn't calculated. Correlations that make electrons heavier are left out.", "These are the figures of the magnetic order that is given, and can change much with that order.", "Where Ce's 4f states lie at the Fermi level, their correlation can make the real velocity and plasma frequency far lower.", "The remaining notes are on the crystal's structure and ground state.", "r²SCAN leaves the 4f electron of trivalent Ce at the Fermi level, which can make an insulator a metal. A partly filled 4f shell has several states in r²SCAN, and a calculation can end in one that is up to 0.1 eV per atom above the lowest.", "r²SCAN can give a metal moments that are too large, or that the real one lacks, and can choose the wrong order."], "values": {"plasma_frequency_eV": 2.68, "rms_fermi_velocity_1e5_m_per_s": 2.3, "resistivity_times_mean_free_path_1e-16_ohm_m2": 17.1, "lowest_plasma_frequency_eV": 2.39, "highest_plasma_frequency_eV": 2.82, "resistivity_times_mean_free_path_along_best_axis_1e-16_ohm_m2": 15.5, "resistivity_times_mean_free_path_along_worst_axis_1e-16_ohm_m2": 21.2, "spin_polarisation_of_current_percent": 15}, "structure": {"cell": {"a": 3.979, "c": 5.407}, "sites": [["Ce", "1a", 0, 0, 0], ["Cr", "2e", 0, 0.5, 0.5], ["Si", "2h", 0.5, 0.5, 0.2199], ["C", "1b", 0, 0, 0.5]], "relaxed_in": "r²SCAN", "starting_structure": "a measured one from the Crystallography Open Database"}, "ground_state": {"method": "r²SCAN", "program": "dft", "energy_above_hull_meV_per_atom": 0, "magnetic_order": "ferromagnetic"}, "notes_on_the_results": {"notes": ["The plasma frequency is 2.82 eV in the ab plane and 2.39 along c, with a root mean square of 2.68.", "The resistivity times λ is 15.5 × 10⁻¹⁶ Ω m² in the ab plane and 21.2 along c, with a harmonic mean of 17.1.", "The mean plasma frequency is 2.03 eV for the majority spin and 1.75 eV for the minority spin, which add in squares. In these sums the two spins have 0.39 and 0.36 states per eV and atom, with root-mean-square velocities of 2.41 and 2.17 × 10⁵ m/s. With one relaxation time, the current's spin polarisation is 15%, in favour of the majority spin."]}, "run_times": {"this_property": ["r²SCAN single point with band energies, 3 runs (6 atoms, 1,200 k-points, spin-polarised): from 39 s (bands at 224 k-points) to 43 s (bands at 320 k-points) on 16 vCPUs (AMD EPYC), summing to 2.1 min.", "BoltzTraP2, band interpolation and Boltzmann transport, 2 runs (6 atoms, 11 bands): 5 s (90 irreducible k-points) and 8 s (224 irreducible k-points) on 4 vCPUs (AMD EPYC).", "Together these used 34 vCPU-minutes."]}}